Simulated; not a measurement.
{"formula": "RbAgPdCl6", "space_group": "P312", "property": "refractive index and optical absorption", "method": {"name": "r²SCAN+rVV10 by independent particles, moved to HSE06's gap, without excitons, local fields, phonons or spin–orbit coupling", "program": "dft", "known_error": "In our tests on 54 crystals with direct gaps over 1.2 eV, it missed the refractive index measured below the gap by 3% on average, while Abbe numbers were about a quarter too high, and absorption near the edge was often only half the measured."}, "notes": ["The onsets share the error of HSE06's gap. We have no test on such crystals, and in our tests on nine compounds of Pd, Pt or Ir without moments, none an oxide, fluoride or chloride, HSE06 missed the measured gap by 0.3 eV on average, either way.", "Coordinates of k are in the reciprocal axes of the conventional cell.", "The remaining notes are on the crystal's structure and ground state.", "r²SCAN+rVV10 puts Cu's and Ag's filled d levels too high, so such a compound's gap is typically 1 to 2 eV too narrow, and can close."], "caution": "Some of these results are doubtful; see the notes after them.", "values": {"refractive_index_at_long_wavelengths": 2.06, "electronic_permittivity": 4.24, "refractive_index_at_589_nm": 0.94, "refractive_index_at_589_nm_by_polarisation": {"across c": 0.46, "along c": 1.92}, "birefringence_at_long_wavelengths": 0.198, "birefringence_at_589_nm": 1.462, "abbe_number": null, "onset_of_direct_absorption_at_1_per_μm_eV": 1.79, "onset_above_band_gap_eV": 0.08, "onset_of_direct_absorption_at_10_per_μm_eV": 1.84, "direct_absorption_at_589_nm_per_μm": 3.8, "efficiency_of_an_ideal_solar_cell_0.5_μm_thick_by_direct_absorption_percent": 14.9}, "structure": {"cell": {"a": 6.697, "c": 6.797}, "sites": [["Rb", "1a", 0, 0, 0], ["Ag", "1d", "1/3", "2/3", 0.5], ["Pd", "1f", "2/3", "1/3", 0.5], ["Cl", "6l", 0.3907, 0.0418, 0.6985]], "relaxed_in": "r²SCAN+rVV10", "starting_structure": "a calculated one from the Alexandria database"}, "ground_state": {"method": "r²SCAN+rVV10", "program": "dft", "energy_above_hull_meV_per_atom": 90, "magnetic_order": "none"}, "notes_on_the_results": {"notes": ["Every transition is moved up by 0.99 eV, which makes the least direct gap 1.79 eV, as in HSE06. The band gap in HSE06 is 1.71 eV, and without phonons nothing is absorbed between the two.", "The transition across r²SCAN+rVV10's least direct gap, at a point near k = (0.66, −0.32, 0.04), is weak: its Kane energy 2|p|²/m is 0.01 eV, as a mean over polarisations (0.02 across c and 0.00 along c). No transition at that point up to 3.0 eV higher has a mean Kane energy of 1 eV. But absorption is strong just above that gap, so the transition across the least direct gap doesn't describe the edge.", "The polarisations' onsets lie close together: their spread, from where one reaches 1 per μm to where all do, is 0.02 eV.", "Up to 9 eV, the mean ε₂, smoothed by 0.1 eV, has 6 peaks, of which the lowest in energy and the most prominent are 4.6 at 1.9 eV, 8.1 at 3.9 eV, 2.7 at 4.5 eV and 8.9 at 5.5 eV.", "Light of 589 nm lies above the direct gap, so the index there is the real part of a complex one, which we haven't tested and which can change fast with the wavelength. The mean index doesn't rise from 656 nm to 486, where it is 3.12 and 2.07, so it has no Abbe number.", "The mean indices, the absorption, its onsets and the efficiency are from n and k averaged over the three principal polarisations, whose permittivities are the eigenvalues of the complex tensor. The electronic permittivity is the mean of those eigenvalues in the static limit, and so needn't be the mean index squared. At 589 nm the three polarisations have indices of 0.46, 0.46 and 1.92, and coefficients 4πk/λ of 5.6, 5.6 and 0.06 per μm. Where the polarisations differ much, a real film or powder can be far from their mean, depending on its grains' size and orientation. Strong transitions at lower photon energies push at least one polarisation's ε₁ near or below zero there. Local fields and those transitions' lifetimes would move and weaken that resonance, so the values at this wavelength are only rough.", "Sunlight (AM1.5G) offers 22.1 mA/cm² above the band gap of 1.71 eV, of which a film 500 nm thick on a mirror, with no reflection at its front, absorbs 11.6 by direct transitions. With only the radiative loss of a perfect absorber with that gap, a film's efficiency would be 14.9%. That is as uncertain as the absorption near the edge.", "At photon energies where a polarisation has a negative ε₁ and an ε₂ under 0.05, it reflects light and hardly absorbs it, so its k counts as zero in the absorption, the onsets and the efficiency.", "The shift exceeds the gap that it corrects, so the strength of the absorption near the edge is uncertain."]}, "run_times": {"this_property": ["HSE06 single point with band energies (9 atoms, 4×4×4 k-mesh, bands at 4 k-points): 37 s on 16 vCPUs (Intel Xeon).", "r²SCAN+rVV10 single point with independent-particle optics (9 atoms, 150 k-points, 75-point k-mesh for the optics, 96 bands, k·p interpolation between the k-points): 60 s on 4 vCPUs (Intel Xeon).", "r²SCAN+rVV10 single point with independent-particle optics (9 atoms, 150 k-points, 1 k-point for the optics, 20 empty bands): 54 s on 4 vCPUs (Intel Xeon).", "Together these used 17 vCPU-minutes."]}}